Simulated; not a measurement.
{"reaction": "[CrO₃F₂]²⁻ + H₂O + 3 H⁺ + 3 e⁻ ⇌ [CrF₂(OH)₃(H₂O)]²⁻", "what": "Reduction of Cr(VI) with 2 × fluoride, at a net charge of −2, to Cr(III), with a proton for each electron", "ligand": {"name": "fluoride", "as_a_neutral_molecule": "HF", "SMILES_without_its_movable_protons,_and_with_its_donors_numbered": "[F-:1]"}, "about": "An equilibrium in water at 25 °C and infinite dilution, of the sort that decides what wet etches, cleans and polishes dissolve and keep in solution. A complex here has one central atom, and is given in its lowest form found, with whatever number of bound waters that has. Ions and ligands are crossed to fill series, so many of these species would really precipitate, polymerise or react further, or form too slowly to be seen, and none of that is considered.", "series": ["Reduction of M(VI) with 2 × fluoride, at a net charge of −2, to M(III), with a proton for each electron", "Reduction of Cr(VI) with 2 × L, at a net charge of −2, to Cr(III), with a proton for each electron", "Reduction of Cr(VI) with n × fluoride, at a net charge of −2, to Cr(III), with a proton for each electron", "Reduction of Cr(VI) with 2 × fluoride, at a net charge of q, to Cr(III), with a proton for each electron"], "method": {"solvent": "There are two models of the water, both inside a continuum. The fuller one gives each solute 12 explicit outer waters, beyond any that are bound to its centre. The other has no outer waters. The continuum has no hydrogen bonds, and hydrates small or highly charged ions too weakly, so without outer waters a reaction that neutralises charge is often too favourable by many powers of ten.", "structures": "The learned potential OrbMol-v2, with a cheap continuum and corrections from DFT, searched the number of bound waters, the donors, the protons' places, the shape and the conformation. The lowest forms were then relaxed in B3LYP-D4 by PySCF, in C-PCM water with SMD's radii, with def2-SVP on H to F, def2-TZVP on heavier atoms (less the main groups' f functions), and diffuse functions on N, chalcogens and halogens. They were ranked by their free energy in ωB97M-V, the main method, less 8 kJ/mol for each bound water, which is our estimate of its gain from outer waters. The lowest was given outer waters, as were any close second and any likely form with one or two more bound waters, which may last only among outer ones. The lowest of those was then taken, by that method and the potential's vibrations, or by DFT's own where those were in doubt. It's used in every method. The model with no outer waters uses the form from which that cluster was begun, which needn't be its own lowest. Except under its clusters, a species is described below as it is with no outer waters.", "outer_waters": "The learned potential searched about 250 arrangements of the outer waters on that form, and B3LYP-D4 relaxed the whole of the likeliest cluster in which the solute keeps its protons and ligands. Its vibrations are from one-sided differences of DFT's forces, less the potential's estimate of their anharmonic error. A solute X has the chemical potential of X(H₂O)₁₂, less that of (H₂O)₁₂ at a twelfth of the liquid's concentration. One minimum so stands for the liquid's many arrangements. Bound waters may come off as it relaxes, which leaves more than 12 outer ones, and those further ones are subtracted at water's own chemical potential. The solute's conformation isn't searched again among the waters, so it may keep an inner hydrogen bond that they would really open. A free ligand, or an ion with only water's ligands, usually has the mean of two or three independent searches. Any CCSD(T) value with outer waters is ωB97M-V's, plus what CCSD(T) changes in the reaction without them, in which each proton is for this counted as H₃O⁺ less H₂O. There is none if a species has another form among the waters.", "free_energies": "All methods share the terms for nuclear motion: a rigid rotor with B3LYP-D4's unscaled harmonic vibrations, from differences of its forces, with Grimme's free-rotor entropy for modes under about 100 cm⁻¹. Small imaginary wavenumbers, which waters' nearly free turns often give, count as real. The terms include the spin's multiplicity and the symmetry number, which for a complex and its clusters is that of its donors on the nearest ideal polyhedron, halved if it's chiral and its ligand isn't. A linear complex has the whole molecule's, if that is larger. Other forms, conformers and orbital degeneracy aren't counted. Solutes are at 1 mol/L, and water is the pure liquid.", "stand_ins": "So it searched again, with a closed-shell element standing in for the centre, for the forms and outer waters of [CrO₃F₂]²⁻, and for the forms and outer waters of [CrF₂(OH)₃(H₂O)]²⁻. DFT relaxed both results with the real element, and the second was taken if it was clearly lower or a new form.", "energies": "Final energies are single points by PySCF, in the def2-TZVPD basis with density fitting, in SMD's continuum of water at 25 °C, with SMD18's radii for Br and I and at least 2 Å for each metal. Elements past Kr have def2's scalar-relativistic core potentials, and there is no other relativity, no spin–orbit coupling and no counterpoise correction. The second continuum is C-PCM, with 1.2 times the van der Waals radii (1.32 Å for H, and at least 2.4 Å for metals) and no surface tensions. The values in a vacuum are on the same structures. There most ions with two or more negative charges don't bind their last electrons, which only the basis holds in. Open shells are unrestricted. Several fillings of the centre's open shell were tried where its levels lie close.", "water": "With outer waters, a water molecule's chemical potential is the step from (H₂O)₁₂ to (H₂O)₁₃, by the means of about 16 searches of each. Without them, it's that of one molecule in the continuum, at 55.34 mol/L.", "electrons": "The electron is at the standard hydrogen electrode, with H₂ gas at 1 bar calculated in the same method.", "properties": "Charges, spins and Wiberg's bond orders are of ωB97M-V's orbitals in SMD, in intrinsic atomic orbitals that are built on the free atoms' Hartree–Fock orbitals. The frontier levels are that calculation's too, where the lowest empty one is often a diffuse state, and the dipole is about the centre of mass.", "tests": "Of 464 species that were searched again with twice the starts, 13 came out over 14 kJ/mol lower with outer waters, which is 2.5 powers of ten in a constant, and 13 as much higher. The largest fall was 25 kJ/mol. Of 925 searches of outer waters on ions that had several, 1 ended over 25 kJ/mol above their middle one, or the lower of two. Such a stray is left out, but wouldn't be noticed in a complex with a ligand, which nearly always has only one. In 189 reactions with no outer waters, ωB97M-V/def2-QZVPPD was 2.9 kJ/mol from the main method on average (4.2% of their free energies' mean size). In 189 reactions with no outer waters, ωB97M-V by Psi4 was 0.9 kJ/mol from the main method on average (1.3% of their free energies' mean size).", "runs": "The runs below include those on rival forms, whose warnings needn't apply to the forms that are used."}, "results": [{"model": "with 12 outer waters", "equation": "[CrO₃F₂]²⁻ + H₂O + 3 H⁺ + 3 e⁻ ⇌ [CrF₂(OH)₃(H₂O)]²⁻", "known_error": "Against 76 potentials that were measured, or follow from measured constants, ωB97M-V's values with 12 outer waters were 0.20 V off on average (34% of their mean size), with a mean error of +0.12. The other methods' average misses were: PBE0-D3(BJ) 0.19, r²SCAN-D4 0.31, CCSD(T) 0.08 (on 12). Between like-charged cases that differ only in the ion or the ligand, the 104 changes were off by 35% of their measured mean size, and 96% of the 83 of 0.2 V or more had the right sign. Within one oxidation state, the 46 changes were off by 14% of their measured mean size, and 100% of the 35 of 0.2 V or more had the right sign. The check of ωB97M-V, whose marks were 0.3 V, 50% and 85%, was passed. For the 2 with this case's charges, the mean error was −0.12. For the 2 with this ion, the mean error was +0.54. Too few have this ligand to give an error for those.", "scatter": "Independent searches of one solute's outer waters scatter by about 6 kJ/mol, which here is a standard deviation of about 0.03 in the value.", "standard potential against the hydrogen electrode, in V": {"ωB97M-V": 1.7, "PBE0-D3(BJ)": 1.53, "r²SCAN-D4": 1.0}, "agreement": "The 3 methods agree in sign, and span 0.70, or 41% of ωB97M-V's value. They share the structures and the model of the water, whose errors aren't in that spread."}, {"model": "with no outer waters", "equation": "[CrO₃F₂]²⁻ + H₂O + 3 H⁺ + 3 e⁻ ⇌ [CrF₂(OH)₃(H₂O)]²⁻", "known_error": "Against 76 potentials that were measured, or follow from measured constants, ωB97M-V's values with no outer waters were 0.47 V off on average (83% of their mean size), with a mean error of +0.43. The other methods' average misses were: PBE0-D3(BJ) 0.36, r²SCAN-D4 0.27, LC-ωPBE-D3(BJ) 0.44, CCSD(T) 0.29 (on 12). Between like-charged cases that differ only in the ion or the ligand, the 104 changes were off by 29% of their measured mean size, and 99% of the 83 of 0.2 V or more had the right sign. Within one oxidation state, the 46 changes were off by 18% of their measured mean size, and 100% of the 35 of 0.2 V or more had the right sign. The check of ωB97M-V, whose marks were 0.3 V, 50% and 85%, was missed. For the 2 with this case's charges, the mean error was −0.19. For the 2 with this ion, the mean error was +0.24. Too few have this ligand to give an error for those.", "standard potential against the hydrogen electrode, in V": {"ωB97M-V": 1.43, "PBE0-D3(BJ)": 1.25, "r²SCAN-D4": 0.7, "LC-ωPBE-D3(BJ)": 1.34}, "agreement": "The 4 methods agree in sign, and span 0.73, or 51% of ωB97M-V's value. They share the structures and the model of the water, whose errors aren't in that spread.", "in_another_continuum": {"ωB97M-V in C-PCM": 1.35}}], "change_per_unit_of_pH_V": -0.059, "free_energy's_parts_kJ_per_mol, with H₂ as the reductant": {"ωB97M-V energy in a vacuum": -456.8, "ωB97M-V SMD solvation": -51.4, "B3LYP-D4 nuclear motion, with spin and symmetry": 93.5, "total with no outer waters": -414.7, "ωB97M-V change to the model with outer waters": -76.7, "total with 12 outer waters": -491.4}, "species": [{"species": "[CrO₃F₂]²⁻", "spin": "singlet", "coordination_number": 5, "shape": "trigonal bipyramidal", "opposite_each_other": ["F and F"], "bonds_to_the_centre": [{"donor": "F", "B3LYP-D4_lengths_Å": [1.962, 1.964], "ωB97M-V_bond_orders": [0.35, 0.35]}, {"donor": "O", "B3LYP-D4_lengths_Å": [1.615, 1.616, 1.616], "ωB97M-V_bond_orders": [1.55, 1.55, 1.55]}], "ωB97M-V_charges_e": {"Cr": 1.49, "F, on average": -0.73, "O, on average": -0.68}, "ωB97M-V_levels_eV": {"highest filled": -10.06, "lowest empty": -0.353}, "ωB97M-V_dipole_D": 0.03, "ωB97M-V_SMD_solvation_energy_kJ_per_mol": -907.8, "B3LYP-D4_zero_point_energy_kJ_per_mol": 33.3, "symmetry_number": 6, "searched": {"relaxations by the learned potential": 264, "constitutions ranked by DFT": 4, "forms that DFT began to relax": 12}, "B3LYP-D4_harmonic_wavenumbers_cm⁻¹": "194 194 204 334 336 357 358 384 395 906 950 951", "B3LYP-D4_atoms_Å": "Cr 0.000 0.000 0.000; F 1.122 0.677 -1.463; F -1.121 -0.677 1.461; O -0.847 -0.878 -1.059; O 1.307 -0.632 0.709; O -0.457 1.510 0.347", "its_clusters_with_outer_waters": [{"hydrogen_bonds_given_to_the_outer_waters": 0, "hydrogen_bonds_taken_from_them": 8, "ωB97M-V_charge_on_them_e": -0.42, "B3LYP-D4_bonds_to_the_centre_Å": {"F": [1.912, 2.016], "O": [1.606, 1.607, 1.627]}, "ωB97M-V_chemical_potential_less_that_with_no_outer_waters_kJ_per_mol": -11.5}], "the_first_cluster's_B3LYP-D4_atoms_Å": "Cr 0.000 0.000 0.000; F 0.984 0.290 -1.735; F -0.920 -0.296 1.650; O -0.634 -1.354 -0.642; O 1.432 -0.026 0.729; O -0.730 1.411 -0.240; O -3.414 -1.627 -0.113; H -2.445 -1.638 -0.257; H -3.772 -2.155 -0.843; O 2.592 -4.386 0.143; H 1.939 -4.100 -0.551; H 2.222 -5.200 0.515; O 2.018 -1.600 -3.318; H 1.390 -1.521 -4.069; H 1.714 -0.893 -2.700; O 5.110 -1.750 2.743; H 5.097 -1.780 3.711; H 4.179 -1.952 2.473; O -3.527 1.083 -0.721; H -3.580 0.124 -0.494; H -2.571 1.282 -0.648; O -3.610 0.555 -3.425; H -3.651 0.822 -2.473; H -4.519 0.310 -3.654; O -1.922 -1.629 -3.230; H -2.545 -0.865 -3.298; H -1.469 -1.506 -2.373; O -0.062 -1.149 -5.125; H -0.280 -1.583 -5.963; H -0.784 -1.397 -4.487; O 2.545 -2.318 1.966; H 2.152 -1.558 1.490; H 2.545 -3.061 1.316; O 0.829 -3.498 -1.713; H 1.317 -2.917 -2.349; H 0.262 -2.856 -1.236; O -0.040 1.465 -3.930; H -0.076 0.689 -4.521; H 0.294 1.088 -3.085; O -3.070 1.232 2.254; H -3.453 1.362 1.369; H -2.277 0.680 2.073"}, {"species": "[CrF₂(OH)₃(H₂O)]²⁻", "spin": "quartet", "spins_tried": ["quartet"], "ωB97M-V_⟨S²⟩": 3.767, "coordination_number": 6, "shape": "octahedral", "opposite_each_other": ["F and OH", "F and OH", "H₂O and OH"], "bonds_to_the_centre": [{"donor": "F", "B3LYP-D4_lengths_Å": [1.953, 1.957], "ωB97M-V_bond_orders": [0.36, 0.36]}, {"donor": "OH", "B3LYP-D4_lengths_Å": [1.95, 1.968, 1.973], "ωB97M-V_bond_orders": [0.52, 0.47, 0.46]}, {"donor": "H₂O", "B3LYP-D4_lengths_Å": [2.196], "ωB97M-V_bond_orders": [0.2]}], "ωB97M-V_charges_e": {"Cr": 1.54, "F, on average": -0.77, "OH, on average": -0.7, "H₂O": 0.1}, "ωB97M-V_spin_on_the_centre": 2.87, "most_positive_proton": {"on": "O", "ωB97M-V_charge_e": 0.423, "B3LYP-D4_bond_length_Å": 0.971}, "ωB97M-V_levels_eV": {"highest filled": -8.64, "lowest empty": 0.855}, "ωB97M-V_dipole_D": 8.45, "ωB97M-V_SMD_solvation_energy_kJ_per_mol": -989.9, "B3LYP-D4_zero_point_energy_kJ_per_mol": 171.0, "symmetry_number": 1, "searched": {"relaxations by the learned potential": 264, "constitutions ranked by DFT": 9, "forms that DFT began to relax": 14}, "other_forms": [{"form": "[CrF₂(OH)₃]²⁻", "spin": "quartet", "shape": "square pyramidal", "donors": {"F": 2, "OH": 3}, "free_energy_above_it_with_no_outer_waters_kJ_per_mol": {"ωB97M-V": 17.1, "PBE0-D3(BJ)": 10.9, "r²SCAN-D4": 17.5, "LC-ωPBE-D3(BJ)": 12.7}}], "B3LYP-D4_harmonic_wavenumbers_cm⁻¹": "33 132 147 158 169 172 193 219 220 234 242 252 258 275 385 422 449 451 474 505 554 683 690 724 1578 3743 3795 3803 3808 3819", "B3LYP-D4_atoms_Å": "Cr 0.000 0.000 0.000; F 1.890 0.267 -0.413; F -0.374 1.891 -0.342; O 0.399 -1.819 0.651; O -1.881 -0.235 0.528; O -0.356 -0.536 -1.841; O 0.459 0.674 2.038; H 1.288 -2.068 0.359; H -2.052 -1.163 0.739; H 0.486 -0.521 -2.318; H -0.310 1.102 2.449; H 0.627 -0.114 2.581", "its_clusters_with_outer_waters": [{"hydrogen_bonds_given_to_the_outer_waters": 5, "hydrogen_bonds_taken_from_them": 10, "ωB97M-V_charge_on_them_e": -0.72, "B3LYP-D4_bonds_to_the_centre_Å": {"F": [1.961, 1.97], "OH": [1.953, 1.971, 1.974], "H₂O": [2.12]}, "ωB97M-V_chemical_potential_less_that_with_no_outer_waters_kJ_per_mol": -79.2}], "the_first_cluster's_B3LYP-D4_atoms_Å": "Cr 0.000 0.000 0.000; F 1.794 -0.090 -0.811; F -0.205 1.816 -0.709; O 0.227 -1.788 0.804; O -1.733 0.264 0.901; O -0.795 -0.817 -1.586; O 0.973 0.869 1.671; H 0.544 -2.406 0.122; H -2.077 -0.559 1.279; H -0.827 -0.191 -2.329; H 0.318 1.352 2.233; H 1.370 0.167 2.241; O 0.597 -3.058 -1.937; H 0.065 -2.211 -1.894; H -0.065 -3.758 -2.035; O -2.095 -2.761 1.534; H -1.163 -2.452 1.300; H -1.988 -3.605 1.996; O -3.472 1.885 -3.098; H -3.916 1.166 -3.572; H -3.570 1.650 -2.135; O 1.205 3.875 0.114; H 1.211 3.865 1.083; H 0.620 3.117 -0.141; O -3.806 1.233 -0.486; H -3.004 0.884 0.002; H -4.371 0.439 -0.620; O 3.749 -1.361 0.527; H 3.043 -0.910 0.009; H 3.332 -1.492 1.399; O 1.929 -1.461 2.732; H 1.653 -1.859 3.570; H 1.244 -1.733 2.038; O -0.706 1.661 -3.339; H -1.686 1.755 -3.334; H -0.458 1.817 -2.400; O 3.278 2.164 -0.872; H 2.740 1.340 -0.862; H 2.667 2.839 -0.512; O -1.229 2.043 2.749; H -1.560 1.356 2.088; H -1.513 1.726 3.619; O -2.862 -2.450 -1.132; H -2.132 -1.802 -1.352; H -2.677 -2.684 -0.194; O -5.210 -1.137 -0.984; H -4.361 -1.650 -1.086; H -5.605 -1.124 -1.869"}], "run_times": ["a search by a learned potential (OrbMol-v2, with a cheap continuum), with single points and forces by B3LYP-D4 in C-PCM water in PySCF, 2 runs (9 to 12 atoms): 79 to 156 s each on 8 vCPUs (AMD EPYC).", "relaxation of the likeliest forms by B3LYP-D4 in C-PCM water, in PySCF, 3 runs (3 to 9 atoms): 17 to 111 s each on 4 vCPUs (AMD EPYC).", "a search by a learned potential (OrbMol-v2, with a cheap continuum and a closed-shell stand-in for the centre), with single points and forces by B3LYP-D4 in C-PCM water in PySCF, 2 runs (9 to 12 atoms): 71 to 131 s each on 8 vCPUs (AMD EPYC).", "a search by a learned potential (OrbMol-v2, with a cheap continuum), with single points by B3LYP-D4 in C-PCM water in PySCF (3 atoms): 18 s on 8 vCPUs (AMD EPYC).", "vibrations by B3LYP-D4 in C-PCM water, in PySCF, 4 runs (2 to 9 atoms): 5 to 146 s each on 4 vCPUs (AMD EPYC, Intel Xeon).", "def2-TZVPD single points in PySCF, in four functionals in SMD water, and in ωB97M-V also in C-PCM and a vacuum, 8 runs (2 to 12 atoms): 5 to 463 s each on 4 vCPUs (AMD EPYC, Intel Xeon).", "a search of outer waters by a learned potential (OrbMol-v2, with a cheap continuum), 2 runs (42 to 48 atoms): 523 to 875 s each on 32 vCPUs (AMD EPYC).", "relaxation with outer waters by B3LYP-D4 in C-PCM water, in PySCF, 4 runs (42 to 48 atoms): 858 to 1,296 s each on 16 vCPUs (AMD EPYC).", "a search of outer waters by a learned potential (OrbMol-v2, with a cheap continuum), with a closed-shell stand-in for the centre, 2 runs (42 to 48 atoms): 901 to 990 s each on 32 vCPUs (AMD EPYC).", "vibrations with outer waters by B3LYP-D4 in C-PCM water, in PySCF, 3 runs (42 to 48 atoms): 1,876 to 2,321 s each on 32 vCPUs (AMD EPYC, Intel Xeon).", "def2-TZVPD single points in PySCF, in three functionals in SMD water, 2 runs (42 to 48 atoms): 1,101 to 1,530 s each on 16 vCPUs (AMD EPYC, Intel Xeon).", "relaxation of the likeliest forms by B3LYP-D4 in C-PCM water, in PySCF, 2 runs (12 atoms): 486 to 1,207 s each on 8 vCPUs (AMD EPYC).", "vibrations by B3LYP-D4 in C-PCM water, in PySCF (12 atoms): 128 s on 16 vCPUs (Intel Xeon).", "relaxation by B3LYP-D4 in C-PCM water, in PySCF (2 atoms): 17 s on 4 vCPUs (AMD EPYC)."]}